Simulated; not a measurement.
{"formula": "Rh3Sn2S2", "space_group": "R-3m", "property": "magnetic ground state among collinear orders", "method": {"name": "r²SCAN", "program": "dft", "known_error": "On metals with no moment on V to Ni or in an f shell in our tests, it told rightly whether a magnet has a net moment or is an antiferromagnet in 4 of 7, gave moments to 7 of 18 that have no magnetic order, and made weak magnets' moments several times too large."}, "notes": ["The moments are spins alone, and a site's is that within a sphere whose radius is about 0.4 of its atom's shortest bond.", "The values with spin–orbit coupling rest on a further run, with no atom moved and the spins started along c. All the others leave it out.", "The polarisation is averaged over about 0.1 eV."], "caution": "Some of these results are doubtful; see the notes after them.", "values": {"magnetic_order": "ferromagnetic", "kind_of_order_is_decided_in_this_method": false, "net_moment_μB_per_formula_unit": 0.54, "magnetisation_T": 0.05, "site_moments_μB": {"Rh": 0.15}, "spin_polarisation_at_fermi_level_percent": 5, "with_spin_orbit": {"sizes_of_spin_moments_μB": {"Rh": 0.17}, "net_spin_moment_μB_per_formula_unit": 0.58}, "without_it_on_the_same_k_points": {"sizes_of_spin_moments_μB": {"Rh": 0.16}, "net_spin_moment_μB_per_formula_unit": 0.57}, "list_of_orders": [{"order": "parallel spins", "energy_meV_per_magnetic_atom": 0}, {"order": "no moments", "energy_meV_per_magnetic_atom": 3.5}]}, "structure": {"cell": {"a": 5.692, "c": 13.305}, "sites": [["Rh", "9d", 0.5, 0, 0.5], ["Sn", "3a", 0, 0, 0], ["Sn", "3b", 0, 0, 0.5], ["S", "6c", 0, 0, 0.2877]], "relaxed_in": "r²SCAN", "starting_structure": "a calculated one from the Materials Project"}, "ground_state": {"method": "r²SCAN", "program": "dft", "energy_above_hull_meV_per_atom": 15}, "notes_on_the_results": {"notes": ["By their coarse meshes of k-points, the list's energies can be several meV off.", "The magnetic order is undecided, since the lowest states are too close to rank with confidence. One of them has no moments, and the values are for another. DFT often gives a metal weak moments that the real one lacks, so this one's may not be real.", "This is the lowest state found from seven collinear starts. The list's distances and energies, per Rh, are from rougher runs with fewer k-points, on the structure relaxed from parallel spins. With the full k-points, and relaxed only where that promised a gain, the best other state lies 3.4 meV per Rh higher.", "It isn't a half-metal: the minority spin has a gap of 0.06 eV, but the Fermi level lies 0.20 eV above it."]}}